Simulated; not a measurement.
{"formula": "ErAuAl", "space_group": "Pnma", "property": "plasma frequency and Fermi velocity", "method": {"name": "r²SCAN", "program": "Our DFT code and BoltzTraP2 26.3.1", "known_error": "In our tests on 28 metals, its plasma frequencies missed the measured ones by 13% in the median and were mostly too high, most of all in the magnets Fe and FeSn, at 1.7 and 2.6 times the measured."}, "notes": ["BoltzTraP2 interpolated the bands from 2565 irreducible k-points. The sums over the Fermi surface are at 300 K, without spin–orbit coupling. The plasma frequency is Drude's, unscreened. All electrons are taken to have one mean free path λ, which isn't calculated. Correlations that make electrons heavier are left out.", "The remaining notes are on the crystal's structure and ground state.", "Er is calculated as trivalent, with its 4f electrons held in the core, so their moment and levels are left out. Its PAW file is pslibrary's, regenerated with an added f projector that was set by agreement with VASP.", "The ground state's values with spin–orbit coupling are our DFT code's without it, plus the changes that VASP finds in r²SCAN, since our DFT code can't add it with our PAW files that hold 4f electrons in the core."], "structure": {"cell": {"a": 7.1, "b": 4.417, "c": 7.72}, "sites": [["Er", "4c", 0.0083, 0.25, 0.1987], ["Au", "4c", 0.2848, 0.25, 0.9057], ["Al", "4c", 0.1743, 0.25, 0.5783]], "relaxed_in": "r²SCAN", "starting_structure": "a calculated one from the Materials Project"}, "values": {"plasma_frequency_eV": 3.65, "rms_fermi_velocity_1e5_m_per_s": 4.54, "resistivity_times_mean_free_path_1e-16_ohm_m2": 18.3, "lowest_plasma_frequency_eV": 2.79, "highest_plasma_frequency_eV": 4.66, "resistivity_times_mean_free_path_along_best_axis_1e-16_ohm_m2": 11.0, "resistivity_times_mean_free_path_along_worst_axis_1e-16_ohm_m2": 28.8}, "ground_state": {"method": "r²SCAN", "program": "our DFT code", "energy_above_hull_meV_per_atom": 0, "magnetic_order_without_4f_moments": "none"}, "notes_on_the_results": {"notes": ["The plasma frequency is 4.66 eV along b, 3.22 along c and 2.79 along a, with a root mean square of 3.65. On their own k-mesh, these sums have 0.50 states per eV and atom at the Fermi level.", "The resistivity times λ is 11.0 × 10⁻¹⁶ Ω m² along b, 25.8 along c and 28.8 along a, with a harmonic mean of 18.3."]}, "run_times": {"this_property": ["Our DFT code, r²SCAN single point with band energies, 10 runs (12 atoms, 180 k-points): from 9 s (bands at 69 k-points) to 54 s (bands at 1,282 k-points) on 16 vCPUs (AMD EPYC), summing to 3.7 min.", "BoltzTraP2, band interpolation and Boltzmann transport, 5 runs (12 atoms, 6 bands): from 4 s (69 irreducible k-points) to 41 s (2,565 irreducible k-points) on 4 vCPUs (AMD EPYC), summing to 66 s.", "Together these used 63 vCPU-minutes."]}}